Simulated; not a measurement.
{"series": "Core levels after adsorption of Ru(EtCp)2 on the metals, nitrides and oxides that meet in selective deposition", "what_changes": "the surface", "about": "These values are gathered from the members' own records, and the series may have further members that aren't given here. A pair of members is compared in the methods that have both. The methods disagree on it if two put it in opposite orders, each by more than any stated margin, and it's otherwise too close to tell if one is within that margin. Signs are counted likewise. A percentage is null where the mean size is within the margin. Agreement between methods doesn't show that they're right.", "quantities": [{"quantity": "Ru 3d5/2 binding energy from the Fermi level, in eV", "methods_and_checks": ["Plane-wave PAW DFT in VASP 6.6.1, as the difference of total energies with and without a core hole, corrected on a surface for the hole's periodic images. Each functional takes the same structure, which r²SCAN+rVV10 in our DFT code relaxed, mostly from a learned potential's proposal. Each element's binding energies are tied to one measured line, so the functionals' agreement on their size shows little, and it's their changes between members that test them. The runs have a frozen core, and on our test molecules r²SCAN's 2p shifts of Al, Si, P and S were on average 6 to 7% larger than all-electron PySCF's, by up to 0.6 eV, and some metals' were off by as large a share or more. A small shift whose initial- and final-state parts nearly cancel can be off by a larger one. A member with unlike atoms of an element gives the sort that its note names. Unless the quantity names an element, that atom can be of another element from one member to the next, as the one that binds comes first. Outside metals each face has its own zero, its vacuum level, so a change of binding energy between faces includes that of their potentials, and spectra wouldn't show it as it stands. Members can differ in their site and coverage, and their own records have the known errors."], "members": [{"member": "bare Ru(0001)", "note": "3d5/2 of Ru in Ru(EtCp)2, bonded to 7 C, and to 3 Ru of the surface; its own record has a doubt; its sort is unchecked against measurements", "r²SCAN": 279.84, "RPBE": 279.84, "PBEsol": 279.83}, {"member": "Ru(0001), with a quarter layer of O in hcp hollows (2×2)", "note": "3d5/2 of Ru in Ru(EtCp)2, bonded to 10 C; its sort is unchecked against measurements", "r²SCAN": 280.14, "RPBE": 280.11, "PBEsol": 280.0}, {"member": "bare Mo(110)", "note": "3d5/2 of Ru in Ru(EtCp)2, bonded to 6 C, and to 4 Mo of the surface; its own record has a doubt; its sort is unchecked against measurements", "r²SCAN": 279.92, "RPBE": 279.9, "PBEsol": 279.88}, {"member": "bare W(110)", "note": "3d5/2 of Ru in Ru(EtCp)2, bonded to 6 C, and to 4 W of the surface; its own record has a doubt; its sort is unchecked against measurements", "r²SCAN": 279.99, "RPBE": 279.96, "PBEsol": 279.94}], "agreement": {"margin": 0.1, "all methods": {"on_each_member's_sign": {"agree": 4, "disagree": 0}, "on_each_pair's_order": {"agree": 3, "disagree": 0, "too_close_to_tell": 3}}, "RPBE against r²SCAN": {"on_each_member's_sign": {"agree": 4, "disagree": 0}, "on_each_pair's_order": {"agree": 4, "disagree": 0, "too_close_to_tell": 2}, "mean_difference": -0.02, "mean_absolute_difference_as_percent_of_the_mean_size": 0.0, "mean_absolute_difference_in_changes_between_members_as_percent_of_their_mean_size": 10.3}, "PBEsol against r²SCAN": {"on_each_member's_sign": {"agree": 4, "disagree": 0}, "on_each_pair's_order": {"agree": 3, "disagree": 0, "too_close_to_tell": 3}, "mean_difference": -0.06, "mean_absolute_difference_as_percent_of_the_mean_size": 0.0, "mean_absolute_difference_in_changes_between_members_as_percent_of_their_mean_size": 41.2}}}, {"quantity": "shift from free Ru(EtCp)2's Ru bonded to 10 C, in eV", "methods_and_checks": ["Plane-wave PAW DFT in VASP 6.6.1, as the difference of total energies with and without a core hole, corrected on a surface for the hole's periodic images. Each functional takes the same structure, which r²SCAN+rVV10 in our DFT code relaxed, mostly from a learned potential's proposal. Each element's binding energies are tied to one measured line, so the functionals' agreement on their size shows little, and it's their changes between members that test them. The runs have a frozen core, and on our test molecules r²SCAN's 2p shifts of Al, Si, P and S were on average 6 to 7% larger than all-electron PySCF's, by up to 0.6 eV, and some metals' were off by as large a share or more. A small shift whose initial- and final-state parts nearly cancel can be off by a larger one. A member with unlike atoms of an element gives the sort that its note names. Unless the quantity names an element, that atom can be of another element from one member to the next, as the one that binds comes first. Outside metals each face has its own zero, its vacuum level, so a change of binding energy between faces includes that of their potentials, and spectra wouldn't show it as it stands. Members can differ in their site and coverage, and their own records have the known errors."], "members": [{"member": "bare Ru(0001)", "note": "3d5/2 of Ru in Ru(EtCp)2, bonded to 7 C, and to 3 Ru of the surface; counted from free Ru(EtCp)2's Ru bonded to 10 C; its own record has a doubt; its sort is unchecked against measurements", "r²SCAN": -0.59, "RPBE": -0.67, "PBEsol": -0.42}, {"member": "Ru(0001), with a quarter layer of O in hcp hollows (2×2)", "note": "3d5/2 of Ru in Ru(EtCp)2, bonded to 10 C; counted from free Ru(EtCp)2's Ru bonded to 10 C; its sort is unchecked against measurements", "r²SCAN": -0.13, "RPBE": -0.24, "PBEsol": -0.12}, {"member": "bare Mo(110)", "note": "3d5/2 of Ru in Ru(EtCp)2, bonded to 6 C, and to 4 Mo of the surface; counted from free Ru(EtCp)2's Ru bonded to 10 C; its own record has a doubt; its sort is unchecked against measurements", "r²SCAN": -0.93, "RPBE": -1.03, "PBEsol": -0.81}, {"member": "bare W(110)", "note": "3d5/2 of Ru in Ru(EtCp)2, bonded to 6 C, and to 4 W of the surface; counted from free Ru(EtCp)2's Ru bonded to 10 C; its own record has a doubt; its sort is unchecked against measurements", "r²SCAN": -0.57, "RPBE": -0.73, "PBEsol": -0.57}, {"member": "β-Si₃N₄(0001) with 6.0 NH₂ and 6.0 NH per nm²", "note": "3d5/2 of Ru in Ru(EtCp)2 (which has no bond to the surface), bonded to 10 C; counted from free Ru(EtCp)2's Ru bonded to 10 C; its sort is unchecked against measurements", "r²SCAN": -0.77, "HSE06": -0.79, "PBEsol": -0.8}, {"member": "hydroxylated α-Al₂O₃(0001), with 15.3 bridging OH per nm²", "note": "3d5/2 of Ru in Ru(EtCp)2 (which has no bond to the surface), bonded to 10 C; counted from free Ru(EtCp)2's Ru bonded to 10 C; its sort is unchecked against measurements", "r²SCAN": -0.77, "HSE06": -0.79, "PBEsol": -0.8}, {"member": "hydroxylated monoclinic HfO₂(-111), with 2.3 terminal OH and 2.3 bridging OH per nm²", "note": "3d5/2 of Ru in Ru(EtCp)2 (which has no bond to the surface), bonded to 10 C; counted from free Ru(EtCp)2's Ru bonded to 10 C; its sort is unchecked against measurements", "r²SCAN": -0.28, "HSE06": -0.28, "PBEsol": -0.34}], "agreement": {"margin": 0.1, "all methods": {"on_each_member's_sign": {"agree": 7, "disagree": 0}, "on_each_pair's_order": {"agree": 16, "disagree": 0, "too_close_to_tell": 5}}, "PBEsol against r²SCAN": {"on_each_member's_sign": {"agree": 7, "disagree": 0}, "on_each_pair's_order": {"agree": 16, "disagree": 0, "too_close_to_tell": 5}, "mean_difference": 0.0257, "mean_absolute_difference_as_percent_of_the_mean_size": 10.4, "mean_absolute_difference_in_changes_between_members_as_percent_of_their_mean_size": 28.8}, "RPBE against r²SCAN": {"on_each_member's_sign": {"agree": 4, "disagree": 0}, "on_each_pair's_order": {"agree": 5, "disagree": 0, "too_close_to_tell": 1}, "mean_difference": -0.113, "mean_absolute_difference_as_percent_of_the_mean_size": 20.3, "mean_absolute_difference_in_changes_between_members_as_percent_of_their_mean_size": 10.3}, "HSE06 against r²SCAN": {"on_each_member's_sign": {"agree": 3, "disagree": 0}, "on_each_pair's_order": {"agree": 2, "disagree": 0, "too_close_to_tell": 1}, "mean_difference": -0.0133, "mean_absolute_difference_as_percent_of_the_mean_size": 2.2, "mean_absolute_difference_in_changes_between_members_as_percent_of_their_mean_size": 4.1}}}, {"quantity": "C 1s binding energy from the Fermi level, in eV", "methods_and_checks": ["Plane-wave PAW DFT in VASP 6.6.1, as the difference of total energies with and without a core hole, corrected on a surface for the hole's periodic images. Each functional takes the same structure, which r²SCAN+rVV10 in our DFT code relaxed, mostly from a learned potential's proposal. Each element's binding energies are tied to one measured line, so the functionals' agreement on their size shows little, and it's their changes between members that test them. The runs have a frozen core, and on our test molecules r²SCAN's 2p shifts of Al, Si, P and S were on average 6 to 7% larger than all-electron PySCF's, by up to 0.6 eV, and some metals' were off by as large a share or more. A small shift whose initial- and final-state parts nearly cancel can be off by a larger one. A member with unlike atoms of an element gives the sort that its note names. Unless the quantity names an element, that atom can be of another element from one member to the next, as the one that binds comes first. Outside metals each face has its own zero, its vacuum level, so a change of binding energy between faces includes that of their potentials, and spectra wouldn't show it as it stands. Members can differ in their site and coverage, and their own records have the known errors."], "members": [{"member": "bare Ru(0001)", "note": "1s of C in Ru(EtCp)2, bonded to H and 2 C, and to 3 Ru of the surface; its own record has a doubt; its sort is unchecked against measurements", "r²SCAN": 284.51, "RPBE": 284.54, "PBEsol": 284.65}, {"member": "Ru(0001), with a quarter layer of O in hcp hollows (2×2)", "note": "1s of C in Ru(EtCp)2, bonded to H, 2 C and Ru, and to Ru of the surface; its sort is unchecked against measurements", "r²SCAN": 284.45, "RPBE": 284.5, "PBEsol": 284.56}, {"member": "bare Mo(110)", "note": "1s of C in Ru(EtCp)2, bonded to H and 2 C, and to 3 Mo of the surface; its own record has a doubt; its sort is unchecked against measurements", "r²SCAN": 284.44, "RPBE": 284.51, "PBEsol": 284.64}, {"member": "bare W(110)", "note": "1s of C in Ru(EtCp)2, bonded to H and 2 C, and to 3 W of the surface; its own record has a doubt; its sort is unchecked against measurements", "r²SCAN": 284.54, "RPBE": 284.62, "PBEsol": 284.75}], "agreement": {"margin": 0.1, "all methods": {"on_each_member's_sign": {"agree": 4, "disagree": 0}, "on_each_pair's_order": {"agree": 0, "disagree": 0, "too_close_to_tell": 6}}, "RPBE against r²SCAN": {"on_each_member's_sign": {"agree": 4, "disagree": 0}, "on_each_pair's_order": {"agree": 0, "disagree": 0, "too_close_to_tell": 6}, "mean_difference": 0.0575, "mean_absolute_difference_as_percent_of_the_mean_size": 0.0, "mean_absolute_difference_in_changes_between_members_as_percent_of_their_mean_size": null}, "PBEsol against r²SCAN": {"on_each_member's_sign": {"agree": 4, "disagree": 0}, "on_each_pair's_order": {"agree": 0, "disagree": 0, "too_close_to_tell": 6}, "mean_difference": 0.165, "mean_absolute_difference_as_percent_of_the_mean_size": 0.1, "mean_absolute_difference_in_changes_between_members_as_percent_of_their_mean_size": null}}}, {"quantity": "shift from free Ru(EtCp)2's C bonded to H, 2 C and Ru, in eV", "methods_and_checks": ["Plane-wave PAW DFT in VASP 6.6.1, as the difference of total energies with and without a core hole, corrected on a surface for the hole's periodic images. Each functional takes the same structure, which r²SCAN+rVV10 in our DFT code relaxed, mostly from a learned potential's proposal. Each element's binding energies are tied to one measured line, so the functionals' agreement on their size shows little, and it's their changes between members that test them. The runs have a frozen core, and on our test molecules r²SCAN's 2p shifts of Al, Si, P and S were on average 6 to 7% larger than all-electron PySCF's, by up to 0.6 eV, and some metals' were off by as large a share or more. A small shift whose initial- and final-state parts nearly cancel can be off by a larger one. A member with unlike atoms of an element gives the sort that its note names. Unless the quantity names an element, that atom can be of another element from one member to the next, as the one that binds comes first. Outside metals each face has its own zero, its vacuum level, so a change of binding energy between faces includes that of their potentials, and spectra wouldn't show it as it stands. Members can differ in their site and coverage, and their own records have the known errors."], "members": [{"member": "bare Ru(0001)", "note": "1s of C in Ru(EtCp)2, bonded to H and 2 C, and to 3 Ru of the surface; counted from free Ru(EtCp)2's C bonded to H, 2 C and Ru (the one at 289.76 eV in r²SCAN, 1.43, 1.43 and 2.18 Å from its heavy neighbours); its own record has a doubt; its sort is unchecked against measurements", "r²SCAN": -0.21, "RPBE": -0.29, "PBEsol": -0.07}, {"member": "Ru(0001), with a quarter layer of O in hcp hollows (2×2)", "note": "1s of C in Ru(EtCp)2, bonded to H, 2 C and Ru, and to Ru of the surface; counted from free Ru(EtCp)2's C bonded to H, 2 C and Ru (the one at 289.87 eV in r²SCAN, 1.43, 1.43 and 2.18 Å from its heavy neighbours); its sort is unchecked against measurements", "r²SCAN": -0.21, "RPBE": -0.28, "PBEsol": -0.14}, {"member": "bare Mo(110)", "note": "1s of C in Ru(EtCp)2, bonded to H and 2 C, and to 3 Mo of the surface; counted from free Ru(EtCp)2's C bonded to H, 2 C and Ru (the one at 289.87 eV in r²SCAN, 1.43, 1.43 and 2.18 Å from its heavy neighbours); its own record has a doubt; its sort is unchecked against measurements", "r²SCAN": -0.79, "RPBE": -0.84, "PBEsol": -0.61}, {"member": "bare W(110)", "note": "1s of C in Ru(EtCp)2, bonded to H and 2 C, and to 3 W of the surface; counted from free Ru(EtCp)2's C bonded to H, 2 C and Ru (the one at 289.86 eV in r²SCAN, 1.43, 1.43 and 2.18 Å from its heavy neighbours); its own record has a doubt; its sort is unchecked against measurements", "r²SCAN": -0.4, "RPBE": -0.49, "PBEsol": -0.33}, {"member": "β-Si₃N₄(0001) with 6.0 NH₂ and 6.0 NH per nm²", "note": "1s of C in Ru(EtCp)2 (which has no bond to the surface), bonded to H, 2 C and Ru; counted from free Ru(EtCp)2's C bonded to H, 2 C and Ru (the mean of 8 such atoms, at 289.82 eV in r²SCAN, which lie from 289.76 to 289.88); its sort is unchecked against measurements", "r²SCAN": -0.8, "HSE06": -0.81, "PBEsol": -0.83}, {"member": "hydroxylated α-Al₂O₃(0001), with 15.3 bridging OH per nm²", "note": "1s of C in Ru(EtCp)2 (which has no bond to the surface), bonded to H, 2 C and Ru; counted from free Ru(EtCp)2's C bonded to H, 2 C and Ru (the mean of 8 such atoms, at 289.82 eV in r²SCAN, which lie from 289.76 to 289.88); its sort is unchecked against measurements", "r²SCAN": -0.94, "HSE06": -0.95, "PBEsol": -0.97}, {"member": "hydroxylated monoclinic HfO₂(-111), with 2.3 terminal OH and 2.3 bridging OH per nm²", "note": "1s of C in Ru(EtCp)2 (which has no bond to the surface), bonded to H, 2 C and Ru; counted from free Ru(EtCp)2's C bonded to H, 2 C and Ru (the one at 289.77 eV in r²SCAN, 1.43, 1.43 and 2.18 Å from its heavy neighbours); its sort is unchecked against measurements. Of its like atoms that share a line, only the one with the hole gives the shift. They differ in the gas, so a step to another member can include a change of atom.", "r²SCAN": -0.23, "HSE06": -0.23, "PBEsol": -0.28}], "agreement": {"margin": 0.1, "all methods": {"on_each_member's_sign": {"agree": 6, "disagree": 0, "too_close_to_tell": 1}, "on_each_pair's_order": {"agree": 16, "disagree": 0, "too_close_to_tell": 5}}, "PBEsol against r²SCAN": {"on_each_member's_sign": {"agree": 6, "disagree": 0, "too_close_to_tell": 1}, "on_each_pair's_order": {"agree": 16, "disagree": 0, "too_close_to_tell": 5}, "mean_difference": 0.05, "mean_absolute_difference_as_percent_of_the_mean_size": 15.9, "mean_absolute_difference_in_changes_between_members_as_percent_of_their_mean_size": 28.8}, "RPBE against r²SCAN": {"on_each_member's_sign": {"agree": 4, "disagree": 0}, "on_each_pair's_order": {"agree": 5, "disagree": 0, "too_close_to_tell": 1}, "mean_difference": -0.0725, "mean_absolute_difference_as_percent_of_the_mean_size": 18.0, "mean_absolute_difference_in_changes_between_members_as_percent_of_their_mean_size": 6.7}, "HSE06 against r²SCAN": {"on_each_member's_sign": {"agree": 3, "disagree": 0}, "on_each_pair's_order": {"agree": 3, "disagree": 0}, "mean_difference": -0.00667, "mean_absolute_difference_as_percent_of_the_mean_size": 1.0, "mean_absolute_difference_in_changes_between_members_as_percent_of_their_mean_size": 1.4}}}, {"quantity": "shift from free Ru(EtCp)2's C bonded to 3 C and Ru, in eV", "methods_and_checks": ["Plane-wave PAW DFT in VASP 6.6.1, as the difference of total energies with and without a core hole, corrected on a surface for the hole's periodic images. Each functional takes the same structure, which r²SCAN+rVV10 in our DFT code relaxed, mostly from a learned potential's proposal. Each element's binding energies are tied to one measured line, so the functionals' agreement on their size shows little, and it's their changes between members that test them. The runs have a frozen core, and on our test molecules r²SCAN's 2p shifts of Al, Si, P and S were on average 6 to 7% larger than all-electron PySCF's, by up to 0.6 eV, and some metals' were off by as large a share or more. A small shift whose initial- and final-state parts nearly cancel can be off by a larger one. A member with unlike atoms of an element gives the sort that its note names. Unless the quantity names an element, that atom can be of another element from one member to the next, as the one that binds comes first. Outside metals each face has its own zero, its vacuum level, so a change of binding energy between faces includes that of their potentials, and spectra wouldn't show it as it stands. Members can differ in their site and coverage, and their own records have the known errors."], "members": [{"member": "bare Ru(0001)", "note": "1s of C in Ru(EtCp)2, bonded to 3 C, and to Ru of the surface; counted from free Ru(EtCp)2's C bonded to 3 C and Ru; its own record has a doubt; its sort is unchecked against measurements", "r²SCAN": -0.98, "RPBE": -1.05, "PBEsol": -0.84}, {"member": "Ru(0001), with a quarter layer of O in hcp hollows (2×2)", "note": "1s of C in Ru(EtCp)2, bonded to 3 C and Ru; counted from free Ru(EtCp)2's C bonded to 3 C and Ru; its own record has a doubt; its sort is unchecked against measurements. With a hole in every cell the work function is under 2 eV, so the species probably draws too many electrons.", "r²SCAN": 0.0, "RPBE": -0.08, "PBEsol": 0.01}, {"member": "bare Mo(110)", "note": "1s of C in Ru(EtCp)2, bonded to 3 C, and to Mo of the surface; counted from free Ru(EtCp)2's C bonded to 3 C and Ru; its own record has a doubt; its sort is unchecked against measurements", "r²SCAN": -0.76, "RPBE": -0.89, "PBEsol": -0.68}, {"member": "bare W(110)", "note": "1s of C in Ru(EtCp)2, bonded to 3 C, and to W of the surface; counted from free Ru(EtCp)2's C bonded to 3 C and Ru; its own record has a doubt; its sort is unchecked against measurements", "r²SCAN": -1.25, "RPBE": -1.34, "PBEsol": -1.19}, {"member": "β-Si₃N₄(0001) with 6.0 NH₂ and 6.0 NH per nm²", "note": "1s of C in Ru(EtCp)2 (which has no bond to the surface), bonded to 3 C and Ru; counted from free Ru(EtCp)2's C bonded to 3 C and Ru; its sort is unchecked against measurements", "r²SCAN": -0.86, "HSE06": -0.87, "PBEsol": -0.89}, {"member": "hydroxylated α-Al₂O₃(0001), with 15.3 bridging OH per nm²", "note": "1s of C in Ru(EtCp)2 (which has no bond to the surface), bonded to 3 C and Ru; counted from free Ru(EtCp)2's C bonded to 3 C and Ru; its sort is unchecked against measurements", "r²SCAN": -0.84, "HSE06": -0.85, "PBEsol": -0.87}, {"member": "hydroxylated monoclinic HfO₂(-111), with 2.3 terminal OH and 2.3 bridging OH per nm²", "note": "1s of C in Ru(EtCp)2 (which has no bond to the surface), bonded to 3 C and Ru; counted from free Ru(EtCp)2's C bonded to 3 C and Ru; its sort is unchecked against measurements", "r²SCAN": -0.22, "HSE06": -0.22, "PBEsol": -0.27}], "agreement": {"margin": 0.1, "all methods": {"on_each_member's_sign": {"agree": 6, "disagree": 0, "too_close_to_tell": 1}, "on_each_pair's_order": {"agree": 16, "disagree": 0, "too_close_to_tell": 5}}, "PBEsol against r²SCAN": {"on_each_member's_sign": {"agree": 6, "disagree": 0, "too_close_to_tell": 1}, "on_each_pair's_order": {"agree": 16, "disagree": 0, "too_close_to_tell": 5}, "mean_difference": 0.0257, "mean_absolute_difference_as_percent_of_the_mean_size": 8.1, "mean_absolute_difference_in_changes_between_members_as_percent_of_their_mean_size": 16.4}, "RPBE against r²SCAN": {"on_each_member's_sign": {"agree": 3, "disagree": 0, "too_close_to_tell": 1}, "on_each_pair's_order": {"agree": 6, "disagree": 0}, "mean_difference": -0.0925, "mean_absolute_difference_as_percent_of_the_mean_size": 12.4, "mean_absolute_difference_in_changes_between_members_as_percent_of_their_mean_size": 4.8}, "HSE06 against r²SCAN": {"on_each_member's_sign": {"agree": 3, "disagree": 0}, "on_each_pair's_order": {"agree": 2, "disagree": 0, "too_close_to_tell": 1}, "mean_difference": -0.00667, "mean_absolute_difference_as_percent_of_the_mean_size": 1.0, "mean_absolute_difference_in_changes_between_members_as_percent_of_their_mean_size": 1.6}}}, {"quantity": "shift from free Ru(EtCp)2's C bonded to 2 H and 2 C, in eV", "methods_and_checks": ["Plane-wave PAW DFT in VASP 6.6.1, as the difference of total energies with and without a core hole, corrected on a surface for the hole's periodic images. Each functional takes the same structure, which r²SCAN+rVV10 in our DFT code relaxed, mostly from a learned potential's proposal. Each element's binding energies are tied to one measured line, so the functionals' agreement on their size shows little, and it's their changes between members that test them. The runs have a frozen core, and on our test molecules r²SCAN's 2p shifts of Al, Si, P and S were on average 6 to 7% larger than all-electron PySCF's, by up to 0.6 eV, and some metals' were off by as large a share or more. A small shift whose initial- and final-state parts nearly cancel can be off by a larger one. A member with unlike atoms of an element gives the sort that its note names. Unless the quantity names an element, that atom can be of another element from one member to the next, as the one that binds comes first. Outside metals each face has its own zero, its vacuum level, so a change of binding energy between faces includes that of their potentials, and spectra wouldn't show it as it stands. Members can differ in their site and coverage, and their own records have the known errors."], "members": [{"member": "bare Ru(0001)", "note": "1s of C in Ru(EtCp)2, bonded to 2 H and 2 C; counted from free Ru(EtCp)2's C bonded to 2 H and 2 C; its own record has a doubt; its sort is unchecked against measurements", "r²SCAN": -0.66, "RPBE": -0.8, "PBEsol": -0.61}, {"member": "Ru(0001), with a quarter layer of O in hcp hollows (2×2)", "note": "1s of C in Ru(EtCp)2, bonded to 2 H and 2 C; counted from free Ru(EtCp)2's C bonded to 2 H and 2 C; its sort is unchecked against measurements", "r²SCAN": -0.31, "RPBE": -0.39, "PBEsol": -0.31}, {"member": "β-Si₃N₄(0001) with 6.0 NH₂ and 6.0 NH per nm²", "note": "1s of C in Ru(EtCp)2 (which has no bond to the surface), bonded to 2 H and 2 C; counted from free Ru(EtCp)2's C bonded to 2 H and 2 C; its sort is unchecked against measurements", "r²SCAN": -1.03, "HSE06": -1.03, "PBEsol": -1.07}, {"member": "hydroxylated α-Al₂O₃(0001), with 15.3 bridging OH per nm²", "note": "1s of C in Ru(EtCp)2 (which has no bond to the surface), bonded to 2 H and 2 C; counted from free Ru(EtCp)2's C bonded to 2 H and 2 C; its sort is unchecked against measurements", "r²SCAN": -0.74, "HSE06": -0.74, "PBEsol": -0.77}, {"member": "hydroxylated monoclinic HfO₂(-111), with 2.3 terminal OH and 2.3 bridging OH per nm²", "note": "1s of C in Ru(EtCp)2 (which has no bond to the surface), bonded to 2 H and 2 C; counted from free Ru(EtCp)2's C bonded to 2 H and 2 C; its sort is unchecked against measurements", "r²SCAN": -0.24, "HSE06": -0.24, "PBEsol": -0.3}], "agreement": {"margin": 0.1, "all methods": {"on_each_member's_sign": {"agree": 5, "disagree": 0}, "on_each_pair's_order": {"agree": 8, "disagree": 0, "too_close_to_tell": 2}}, "PBEsol against r²SCAN": {"on_each_member's_sign": {"agree": 5, "disagree": 0}, "on_each_pair's_order": {"agree": 8, "disagree": 0, "too_close_to_tell": 2}, "mean_difference": -0.016, "mean_absolute_difference_as_percent_of_the_mean_size": 6.0, "mean_absolute_difference_in_changes_between_members_as_percent_of_their_mean_size": 12.9}, "HSE06 against r²SCAN": {"on_each_member's_sign": {"agree": 3, "disagree": 0}, "on_each_pair's_order": {"agree": 3, "disagree": 0}, "mean_difference": 0.0, "mean_absolute_difference_as_percent_of_the_mean_size": 0.0, "mean_absolute_difference_in_changes_between_members_as_percent_of_their_mean_size": 0.0}, "RPBE against r²SCAN": {"on_each_member's_sign": {"agree": 2, "disagree": 0}, "on_each_pair's_order": {"agree": 1, "disagree": 0}, "mean_difference": -0.11, "mean_absolute_difference_as_percent_of_the_mean_size": 22.7, "mean_absolute_difference_in_changes_between_members_as_percent_of_their_mean_size": 17.1}}}, {"quantity": "shift from free Ru(EtCp)2's C bonded to 3 H and C, in eV", "methods_and_checks": ["Plane-wave PAW DFT in VASP 6.6.1, as the difference of total energies with and without a core hole, corrected on a surface for the hole's periodic images. Each functional takes the same structure, which r²SCAN+rVV10 in our DFT code relaxed, mostly from a learned potential's proposal. Each element's binding energies are tied to one measured line, so the functionals' agreement on their size shows little, and it's their changes between members that test them. The runs have a frozen core, and on our test molecules r²SCAN's 2p shifts of Al, Si, P and S were on average 6 to 7% larger than all-electron PySCF's, by up to 0.6 eV, and some metals' were off by as large a share or more. A small shift whose initial- and final-state parts nearly cancel can be off by a larger one. A member with unlike atoms of an element gives the sort that its note names. Unless the quantity names an element, that atom can be of another element from one member to the next, as the one that binds comes first. Outside metals each face has its own zero, its vacuum level, so a change of binding energy between faces includes that of their potentials, and spectra wouldn't show it as it stands. Members can differ in their site and coverage, and their own records have the known errors."], "members": [{"member": "bare Ru(0001)", "note": "1s of C in Ru(EtCp)2, bonded to 3 H and C; counted from free Ru(EtCp)2's C bonded to 3 H and C; its own record has a doubt; its sort is unchecked against measurements", "r²SCAN": -0.4, "RPBE": -0.54, "PBEsol": -0.4}, {"member": "Ru(0001), with a quarter layer of O in hcp hollows (2×2)", "note": "1s of C in Ru(EtCp)2, bonded to 3 H and C; counted from free Ru(EtCp)2's C bonded to 3 H and C; its own record has a doubt; its sort is unchecked against measurements. With a hole in every cell the work function is under 2 eV, so the species probably draws too many electrons.", "r²SCAN": -0.2, "RPBE": -0.25, "PBEsol": -0.19}, {"member": "bare Mo(110)", "note": "1s of C in Ru(EtCp)2, bonded to 3 H and C; the mean of 1 at -0.69 and 1 at -0.78 in r²SCAN; counted from free Ru(EtCp)2's C bonded to 3 H and C; its own record has a doubt; its sort is unchecked against measurements", "r²SCAN": -0.73, "RPBE": -0.89, "PBEsol": -0.73}, {"member": "β-Si₃N₄(0001) with 6.0 NH₂ and 6.0 NH per nm²", "note": "1s of C in Ru(EtCp)2 (which has no bond to the surface), bonded to 3 H and C; counted from free Ru(EtCp)2's C bonded to 3 H and C; its sort is unchecked against measurements", "r²SCAN": -1.17, "HSE06": -1.16, "PBEsol": -1.19}, {"member": "hydroxylated α-Al₂O₃(0001), with 15.3 bridging OH per nm²", "note": "1s of C in Ru(EtCp)2 (which has no bond to the surface), bonded to 3 H and C; counted from free Ru(EtCp)2's C bonded to 3 H and C; its sort is unchecked against measurements", "r²SCAN": -0.97, "HSE06": -0.97, "PBEsol": -1.01}, {"member": "hydroxylated monoclinic HfO₂(-111), with 2.3 terminal OH and 2.3 bridging OH per nm²", "note": "1s of C in Ru(EtCp)2 (which has no bond to the surface), bonded to 3 H and C; counted from free Ru(EtCp)2's C bonded to 3 H and C; its sort is unchecked against measurements", "r²SCAN": -0.45, "HSE06": -0.44, "PBEsol": -0.52}], "agreement": {"margin": 0.1, "all methods": {"on_each_member's_sign": {"agree": 6, "disagree": 0}, "on_each_pair's_order": {"agree": 14, "disagree": 0, "too_close_to_tell": 1}}, "PBEsol against r²SCAN": {"on_each_member's_sign": {"agree": 6, "disagree": 0}, "on_each_pair's_order": {"agree": 14, "disagree": 0, "too_close_to_tell": 1}, "mean_difference": -0.02, "mean_absolute_difference_as_percent_of_the_mean_size": 3.6, "mean_absolute_difference_in_changes_between_members_as_percent_of_their_mean_size": 7.9}, "RPBE against r²SCAN": {"on_each_member's_sign": {"agree": 3, "disagree": 0}, "on_each_pair's_order": {"agree": 3, "disagree": 0}, "mean_difference": -0.117, "mean_absolute_difference_as_percent_of_the_mean_size": 26.3, "mean_absolute_difference_in_changes_between_members_as_percent_of_their_mean_size": 20.8}, "HSE06 against r²SCAN": {"on_each_member's_sign": {"agree": 3, "disagree": 0}, "on_each_pair's_order": {"agree": 3, "disagree": 0}, "mean_difference": 0.00667, "mean_absolute_difference_as_percent_of_the_mean_size": 0.8, "mean_absolute_difference_in_changes_between_members_as_percent_of_their_mean_size": 1.4}}}, {"quantity": "shift from the substrate's own line, of a surface atom that the species has changed, in eV", "methods_and_checks": ["Plane-wave PAW DFT in VASP 6.6.1, as the difference of total energies with and without a core hole, corrected on a surface for the hole's periodic images. Each functional takes the same structure, which r²SCAN+rVV10 in our DFT code relaxed, mostly from a learned potential's proposal. Each element's binding energies are tied to one measured line, so the functionals' agreement on their size shows little, and it's their changes between members that test them. The runs have a frozen core, and on our test molecules r²SCAN's 2p shifts of Al, Si, P and S were on average 6 to 7% larger than all-electron PySCF's, by up to 0.6 eV, and some metals' were off by as large a share or more. A small shift whose initial- and final-state parts nearly cancel can be off by a larger one. A member with unlike atoms of an element gives the sort that its note names. Unless the quantity names an element, that atom can be of another element from one member to the next, as the one that binds comes first. Outside metals each face has its own zero, its vacuum level, so a change of binding energy between faces includes that of their potentials, and spectra wouldn't show it as it stands. Members can differ in their site and coverage, and their own records have the known errors."], "members": [{"member": "bare Ru(0001)", "note": "3d5/2 of surface Ru bonded to 9 Ru, and to 2 C of the species; its own record has a doubt; its sort is unchecked against measurements", "r²SCAN": -0.25, "RPBE": -0.23, "PBEsol": -0.22}, {"member": "Ru(0001), with a quarter layer of O in hcp hollows (2×2)", "note": "3d5/2 of surface Ru bonded to H and 9 Ru, and to C of the species; its sort is unchecked against measurements", "r²SCAN": -0.39, "RPBE": -0.36, "PBEsol": -0.34}, {"member": "bare Mo(110)", "note": "3d5/2 of surface Mo bonded to 10 Mo, and to 2 C of the species; its own record has a doubt; its sort is unchecked against measurements", "r²SCAN": -0.19, "RPBE": -0.21, "PBEsol": -0.21}, {"member": "bare W(110)", "note": "4f7/2 of surface W bonded to 10 W, and to 3 C of the species; its own record has a doubt; its sort is unchecked against measurements", "r²SCAN": -0.11, "RPBE": -0.11, "PBEsol": -0.11}], "agreement": {"margin": 0.1, "all methods": {"on_each_member's_sign": {"agree": 4, "disagree": 0}, "on_each_pair's_order": {"agree": 4, "disagree": 0, "too_close_to_tell": 2}}, "RPBE against r²SCAN": {"on_each_member's_sign": {"agree": 4, "disagree": 0}, "on_each_pair's_order": {"agree": 4, "disagree": 0, "too_close_to_tell": 2}, "mean_difference": 0.0075, "mean_absolute_difference_as_percent_of_the_mean_size": 7.4, "mean_absolute_difference_in_changes_between_members_as_percent_of_their_mean_size": 18.9}, "PBEsol against r²SCAN": {"on_each_member's_sign": {"agree": 4, "disagree": 0}, "on_each_pair's_order": {"agree": 4, "disagree": 0, "too_close_to_tell": 2}, "mean_difference": 0.015, "mean_absolute_difference_as_percent_of_the_mean_size": 10.6, "mean_absolute_difference_in_changes_between_members_as_percent_of_their_mean_size": 26.7}}}, {"quantity": "Ru 3d5/2 binding energy from the clean face's vacuum level, in eV", "methods_and_checks": ["Plane-wave PAW DFT in VASP 6.6.1, as the difference of total energies with and without a core hole, corrected on a surface for the hole's periodic images. Each functional takes the same structure, which r²SCAN+rVV10 in our DFT code relaxed, mostly from a learned potential's proposal. Each element's binding energies are tied to one measured line, so the functionals' agreement on their size shows little, and it's their changes between members that test them. The runs have a frozen core, and on our test molecules r²SCAN's 2p shifts of Al, Si, P and S were on average 6 to 7% larger than all-electron PySCF's, by up to 0.6 eV, and some metals' were off by as large a share or more. A small shift whose initial- and final-state parts nearly cancel can be off by a larger one. A member with unlike atoms of an element gives the sort that its note names. Unless the quantity names an element, that atom can be of another element from one member to the next, as the one that binds comes first. Outside metals each face has its own zero, its vacuum level, so a change of binding energy between faces includes that of their potentials, and spectra wouldn't show it as it stands. Members can differ in their site and coverage, and their own records have the known errors."], "members": [{"member": "β-Si₃N₄(0001) with 6.0 NH₂ and 6.0 NH per nm²", "note": "3d5/2 of Ru in Ru(EtCp)2 (which has no bond to the surface), bonded to 10 C; its sort is unchecked against measurements", "r²SCAN": 284.71, "HSE06": 284.7, "PBEsol": 284.62}, {"member": "hydroxylated α-Al₂O₃(0001), with 15.3 bridging OH per nm²", "note": "3d5/2 of Ru in Ru(EtCp)2 (which has no bond to the surface), bonded to 10 C; its sort is unchecked against measurements", "r²SCAN": 284.71, "HSE06": 284.7, "PBEsol": 284.62}, {"member": "hydroxylated monoclinic HfO₂(-111), with 2.3 terminal OH and 2.3 bridging OH per nm²", "note": "3d5/2 of Ru in Ru(EtCp)2 (which has no bond to the surface), bonded to 10 C; its sort is unchecked against measurements", "r²SCAN": 285.2, "HSE06": 285.2, "PBEsol": 285.08}], "agreement": {"margin": 0.1, "all methods": {"on_each_member's_sign": {"agree": 3, "disagree": 0}, "on_each_pair's_order": {"agree": 2, "disagree": 0, "too_close_to_tell": 1}}, "HSE06 against r²SCAN": {"on_each_member's_sign": {"agree": 3, "disagree": 0}, "on_each_pair's_order": {"agree": 2, "disagree": 0, "too_close_to_tell": 1}, "mean_difference": -0.00667, "mean_absolute_difference_as_percent_of_the_mean_size": 0.0, "mean_absolute_difference_in_changes_between_members_as_percent_of_their_mean_size": 2.0}, "PBEsol against r²SCAN": {"on_each_member's_sign": {"agree": 3, "disagree": 0}, "on_each_pair's_order": {"agree": 2, "disagree": 0, "too_close_to_tell": 1}, "mean_difference": -0.1, "mean_absolute_difference_as_percent_of_the_mean_size": 0.0, "mean_absolute_difference_in_changes_between_members_as_percent_of_their_mean_size": 6.1}}}, {"quantity": "C 1s binding energy from the clean face's vacuum level, in eV", "methods_and_checks": ["Plane-wave PAW DFT in VASP 6.6.1, as the difference of total energies with and without a core hole, corrected on a surface for the hole's periodic images. Each functional takes the same structure, which r²SCAN+rVV10 in our DFT code relaxed, mostly from a learned potential's proposal. Each element's binding energies are tied to one measured line, so the functionals' agreement on their size shows little, and it's their changes between members that test them. The runs have a frozen core, and on our test molecules r²SCAN's 2p shifts of Al, Si, P and S were on average 6 to 7% larger than all-electron PySCF's, by up to 0.6 eV, and some metals' were off by as large a share or more. A small shift whose initial- and final-state parts nearly cancel can be off by a larger one. A member with unlike atoms of an element gives the sort that its note names. Unless the quantity names an element, that atom can be of another element from one member to the next, as the one that binds comes first. Outside metals each face has its own zero, its vacuum level, so a change of binding energy between faces includes that of their potentials, and spectra wouldn't show it as it stands. Members can differ in their site and coverage, and their own records have the known errors."], "members": [{"member": "β-Si₃N₄(0001) with 6.0 NH₂ and 6.0 NH per nm²", "note": "1s of C in Ru(EtCp)2 (which has no bond to the surface), bonded to H, 2 C and Ru; its sort is unchecked against measurements", "r²SCAN": 289.02, "HSE06": 289.09, "PBEsol": 289.12}, {"member": "hydroxylated α-Al₂O₃(0001), with 15.3 bridging OH per nm²", "note": "1s of C in Ru(EtCp)2 (which has no bond to the surface), bonded to H, 2 C and Ru; its sort is unchecked against measurements", "r²SCAN": 288.88, "HSE06": 288.95, "PBEsol": 288.98}, {"member": "hydroxylated monoclinic HfO₂(-111), with 2.3 terminal OH and 2.3 bridging OH per nm²", "note": "1s of C in Ru(EtCp)2 (which has no bond to the surface), bonded to H, 2 C and Ru; its sort is unchecked against measurements", "r²SCAN": 289.54, "HSE06": 289.62, "PBEsol": 289.62}], "agreement": {"margin": 0.1, "all methods": {"on_each_member's_sign": {"agree": 3, "disagree": 0}, "on_each_pair's_order": {"agree": 3, "disagree": 0}}, "HSE06 against r²SCAN": {"on_each_member's_sign": {"agree": 3, "disagree": 0}, "on_each_pair's_order": {"agree": 3, "disagree": 0}, "mean_difference": 0.0733, "mean_absolute_difference_as_percent_of_the_mean_size": 0.0, "mean_absolute_difference_in_changes_between_members_as_percent_of_their_mean_size": 1.5}, "PBEsol against r²SCAN": {"on_each_member's_sign": {"agree": 3, "disagree": 0}, "on_each_pair's_order": {"agree": 3, "disagree": 0}, "mean_difference": 0.0933, "mean_absolute_difference_as_percent_of_the_mean_size": 0.0, "mean_absolute_difference_in_changes_between_members_as_percent_of_their_mean_size": 3.0}}}]}